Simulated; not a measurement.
{"formula": "MnRu2Zn", "space_group": "P4/mmm", "property": "altermagnetism and spin splitting", "method": {"name": "r²SCAN", "program": "our DFT code", "known_error": "Its classing of a given order agreed with a second analysis for all 137 antiferromagnets in our tests, so it is as sure as the calculated order and structure."}, "notes": ["The remaining notes are on the crystal's structure and ground state.", "r²SCAN can give a metal moments that are too large, or that the real one lacks, and can choose the wrong order."], "values": {"is_altermagnet": false, "largest_spin_moment_within_a_sphere_μB": 3.16}, "structure": {"cell": {"a": 2.966, "c": 6.039}, "sites": [["Mn", "1a", 0, 0, 0], ["Ru", "2h", 0.5, 0.5, 0.2432], ["Zn", "1b", 0, 0, 0.5]], "relaxed_in": "r²SCAN", "starting_structure": "a calculated one from the Alexandria database"}, "ground_state": {"method": "r²SCAN", "program": "our DFT code", "energy_above_hull_meV_per_atom": 49, "magnetic_order": "antiferromagnetic"}, "repeats": [{"of": "an analysis of altermagnetism", "report": ["VASP calculated it again in r²SCAN, from its magnetic order and with no atom moved. The largest moment in an atom's sphere is 3.16 μB, where it was 3.16.", "Spin symmetry: it isn't an altermagnet, since a translation takes one spin's atoms to the other's, which makes the two spins' bands the same at every k-point. None of the orders that the ground state searched is one.", "VASP made no search of its own for magnetic orders."], "run_times": {"this_calculation": ["VASP, r²SCAN single point (8 atoms, 50 k-points, spin-polarised, light settings): 3.9 min on 4 vCPUs (AMD EPYC).", "VASP, r²SCAN single point (8 atoms, 484 k-points, spin-polarised): 6.8 min on 16 vCPUs (AMD EPYC).", "Together these used 2.1 vCPU-hours."]}}], "notes_on_the_results": {"notes": ["In the calculated order, spins are parallel out to 5.93 Å, and opposed in all of the Mn–Mn pairs at 6.04 Å and in none at 6.63 Å. The real crystal's pattern can be another.", "It isn't an altermagnet, since a translation takes one spin's atoms to the other's, which makes the two spins' bands the same at every k-point. None of the orders that were searched is one."]}}